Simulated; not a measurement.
{"material": "Hf₅Sn₃ on Si(111)", "family": "metallic compounds on silicon and germanium", "design": {"semiconductor": "Si", "face": "(111)", "contact": "Hf5Sn3"}, "name": "Hf₅Sn₃ on Si(111)", "semiconductor": "Si", "semiconductor_face": "(111)", "contact": "Hf5Sn3", "contact_structure": "relaxed from COD 1523285", "contact_space_group": "P6_3/mcm", "spin": "none, so any magnetic order is left out", "terminating_element": null, "segregated_element": null, "method": "Periodic cells of alternating semiconductor and contact, each with two interfaces and its own orientation of the contact, which takes the strain. The learned potential PET-MAD chose each cell's endings and arrangement. Our DFT code then relaxed all but the semiconductor's middle in r²SCAN (PAW, 480 eV). A barrier joins r²SCAN's Fermi level to the bulk's HSE06 band edges through the electrostatic potential in that middle, with spin–orbit coupling in the valence edge. It and the interface energy are means of the cell's two interfaces. The interface energy is against the bulk semiconductor and the strained contact, whose strain energy is the learned potential's, at the chemical potentials given, which are in the middle of any range that is left free, and against the pure element for any added atoms. That with no reservoir has each cell at the potentials that favour it least, of those that the two crystals allow. A relaxation has settled once its forces are under 0.12 eV/Å and the next step promises under 0.03 eV, or once they are under 0.35 eV/Å and two steps have gained under 0.03 eV.", "check_against_measurements": {"summary": "This method failed its comparison with measurements on such contacts. Against published barriers of 12 compound contacts on Si and Ge, half of them sputtered nitrides and most with one reading, it was 0.30 eV off (root mean square). The difference between two contacts was 0.36 eV off, which is worse than the 0.26 eV of predicting none, and had the right sign in only 7 of 18 pairs that differ by 0.2 eV or more. Three of the nitrides, including the worst miss, had an amorphous layer at the interface, which the calculation lacks, but it fails without them too. SiGe and interface energies are unchecked. So these values are this method's, and aren't known to be a real contact's.", "properties": {}}, "notes": ["every interface is clean and at 0 K; the search lets the outer 3 to 4 Å of each crystal mix, which for a reactive metal can take up most or all of the contact, as that may be only 11 Å thick", "the search is short and can miss the lowest arrangement, and the barriers have no image lowering or band bending", "the k-mesh is shifted to leave out the zone's centre, so states at a band's very edge aren't sampled; a negative barrier means that the Fermi level lies in the band, and its size is rough", "VASP supplied the band edges' small steps from the k-mesh to the true extrema, and the spin–orbit shift"], "caution": "Some of these results are doubtful; see the notes after them.", "electron_barrier_eV": 0.43, "hole_barrier_eV": 0.69, "hse06_band_gap_eV": 1.12, "interface_energy_J_per_m2": 0.33, "interface_energy_with_no_reservoir_J_per_m2": 0.57, "values_are": "means over the cells", "cells_without_a_result": 0, "barrier_standard_error_eV": 0.1, "barrier_standard_error_is": "from the 0.14 eV by which such a contact's cells usually scatter", "chemical_potentials_against_the_elements_eV": {"Si": 0.0, "Hf": -0.38, "Sn": -0.64}, "cells": [{"contact_face": "(11-21)", "contact_strains_percent": [5.7, -6.0], "area_angstrom2": 102.5, "formula": "Hf48Si116Sn24", "electron_barrier_eV": 0.36, "hole_barrier_eV": 0.76, "interface_energy_J_per_m2": 0.3, "rough_electron_barriers_at_the_semiconductors_upper_and_lower_faces_from_the_field_in_its_middle_eV": [0.41, 0.3], "depth_of_the_deepest_atom_whose_bonding_differs_from_the_bulks_angstrom": 3.9, "k_mesh": [4, 4, 1], "largest_force_eV_per_angstrom": 0.045, "relaxation_settled": true, "thickest_mixed_layer_angstrom": 2.2, "contact_atoms": 72, "contact_atoms_over_3.6_angstrom_from_the_semiconductors": 40, "structure_from_the_learned_potential": {"lattice_angstrom": [[-1.923, 9.993, 0.0], [-9.616, -3.331, 0.0], [-2.946, 1.972, 37.45]], "species": ["Hf", "Sn", "Sn", "Sn", "Hf", "Sn", "Hf", "Hf", "Sn", "Sn", "Hf", "Hf", "Hf", "Hf", "Si", "Si", "Si", "Hf", "Hf", "Hf", "Si", "Si", "Si", "Si", "Si", "Si", "Si", "Si", "Si", "Si", "Si", "Hf", "Si", "Si", "Si", "Si", "Si", "Si", "Si", "Si", "Si", "Si", "Si", "Si", "Si", "Si", "Si", "Si", "Si", "Si", "Si", "Si", "Si", "Si", "Si", "Si", "Si", "Si", "Si", "Si", "Si", "Si", "Si", "Si", "Si", "Si", "Si", "Si", "Si", "Si", "Si", "Si", "Si", "Si", "Si", "Si", "Si", "Si", "Si", "Si", "Si", "Si", "Si", "Si", "Si", "Si", "Si", "Si", "Si", "Si", "Si", "Si", "Si", "Si", "Si", "Si", "Si", "Si", "Si", "Si", "Si", "Si", "Si", "Si", "Si", "Si", "Si", "Si", "Si", "Si", "Si", "Si", "Si", "Si", "Si", "Si", "Si", "Si", "Si", "Si", "Si", "Si", "Si", "Si", "Si", "Si", "Si", "Si", "Si", "Si", "Hf", "Hf", "Si", "Si", "Si", "Si", "Hf", "Hf", "Hf", "Hf", "Sn", "Sn", "Hf", "Hf", "Sn", "Hf", "Sn", "Sn", "Sn", "Hf", "Hf", "Hf", "Hf", "Hf", "Hf", "Hf", "Hf", "Sn", "Sn", "Sn", "Hf", "Hf", "Sn", "Sn", "Sn", "Hf", "Hf", "Hf", "Hf", "Hf", "Hf", "Hf", "Hf", "Sn", "Sn", "Sn", "Hf", "Hf", "Sn", "Sn", "Sn", "Hf", "Hf", "Hf", "Hf", "Hf", "Hf", "Hf"], "cartesian_positions_angstrom": [[-7.312, -0.494, -15.274], [-10.757, 6.955, -15.147], [-5.855, 2.074, -15.126], [-6.459, 7.887, -14.773], [-1.006, 4.761, -14.462], [-3.767, 6.185, -14.385], [-6.377, 4.791, -14.287], [-3.723, 9.194, -14.261], [-2.562, 2.103, -14.191], [-9.294, 4.149, -14.163], [-8.559, 6.861, -12.986], [-4.599, 0.309, -12.961], [-9.56, -1.116, -12.876], [-7.825, 1.941, -12.827], [-7.034, -0.573, -12.475], [-11.227, 6.297, -12.442], [-5.455, 2.921, -12.396], [-2.012, 7.072, -12.214], [-3.186, 4.116, -12.197], [-5.518, 6.908, -12.038], [-10.246, 1.431, -11.773], [-7.44, 4.667, -11.657], [-4.216, 9.149, -11.601], [-9.309, 3.41, -10.694], [-8.398, 0.252, -10.686], [-7.68, 7.583, -10.579], [-0.78, 0.549, -10.519], [-4.342, -0.575, -10.479], [-1.445, 2.868, -10.49], [-5.373, 4.351, -10.448], [-3.674, 6.015, -10.376], [-9.788, 5.981, -10.258], [-7.743, 0.062, -8.378], [-9.517, 3.342, -8.32], [-7.721, 6.669, -8.307], [-5.699, 3.446, -8.275], [-3.895, -0.05, -8.244], [-0.045, 0.039, -8.236], [-1.842, 3.3, -8.206], [-3.801, 6.62, -8.152], [-5.793, 1.16, -7.545], [-1.865, 7.77, -7.503], [-7.705, -2.158, -7.5], [-7.65, 4.466, -7.451], [-5.774, 7.739, -7.449], [-9.594, 1.14, -7.443], [-1.978, 1.093, -7.44], [-3.77, 4.414, -7.409], [-7.693, -2.221, -5.104], [-9.616, 1.11, -5.104], [-5.77, 7.773, -5.104], [-5.77, 1.11, -5.104], [-7.693, 4.442, -5.104], [-1.923, 7.773, -5.104], [-1.923, 1.11, -5.104], [-3.846, 4.442, -5.104], [-5.77, -1.11, -4.318], [-7.693, 2.221, -4.318], [-3.846, 8.883, -4.318], [-3.846, 2.221, -4.318], [-5.77, 5.552, -4.318], [-9.616, 5.552, -4.318], [-9.616, -1.11, -4.318], [-1.923, 5.552, -4.318], [-5.77, -1.11, -1.963], [-7.693, 2.221, -1.963], [-3.846, 8.883, -1.963], [-3.846, 2.221, -1.963], [-5.77, 5.552, -1.963], [-9.616, 5.552, -1.963], [-9.616, -1.11, -1.963], [-1.923, 5.552, -1.963], [-3.846, 0.0, -1.178], [-5.77, 3.331, -1.178], [-1.923, 9.993, -1.178], [-1.923, 3.331, -1.178], [-3.846, 6.662, -1.178], [-7.693, 6.662, -1.178], [-7.693, 0.0, -1.178], [-9.616, 3.331, -1.178], [-3.846, 0.0, 1.178], [-5.77, 3.331, 1.178], [-1.923, 9.993, 1.178], [-1.923, 3.331, 1.178], [-3.846, 6.662, 1.178], [-7.693, 6.662, 1.178], [-7.693, 0.0, 1.178], [-9.616, 3.331, 1.178], [-1.923, 1.11, 1.963], [-3.846, 4.442, 1.963], [-7.693, -2.221, 1.963], [-9.616, 1.11, 1.963], [-1.923, 7.773, 1.963], [-5.77, 7.773, 1.963], [-5.77, 1.11, 1.963], [-7.693, 4.442, 1.963], [-1.923, 1.11, 4.318], [-3.846, 4.442, 4.318], [-7.693, -2.221, 4.318], [-9.616, 1.11, 4.318], [-1.923, 7.773, 4.318], [-5.77, 7.773, 4.318], [-5.77, 1.11, 4.318], [-7.693, 4.442, 4.318], [-9.616, -1.11, 5.104], [-1.923, 5.552, 5.104], [-5.77, -1.11, 5.104], [-7.693, 2.221, 5.104], [-9.616, 5.552, 5.104], [-3.846, 8.883, 5.104], [-3.846, 2.221, 5.104], [-5.77, 5.552, 5.104], [-5.705, -1.154, 7.404], [-9.634, -1.057, 7.456], [-7.754, 2.202, 7.458], [-3.839, 2.202, 7.482], [-9.6, 5.547, 7.48], [-1.886, 5.526, 7.436], [-3.833, 8.873, 7.492], [-5.759, 5.54, 7.49], [-9.593, -3.302, 8.233], [-7.693, 6.648, 8.302], [-5.786, 3.29, 8.238], [-7.593, -0.066, 8.318], [-3.803, 6.631, 8.28], [-3.84, -0.002, 8.304], [-1.956, 3.372, 8.427], [-9.677, 3.332, 8.432], [-10.394, 1.548, 10.076], [-6.511, -2.051, 10.225], [-9.316, -0.958, 10.225], [-7.685, 1.875, 10.222], [-5.337, -0.009, 10.228], [-11.492, 6.468, 10.579], [-5.582, 3.37, 10.582], [-4.184, 6.844, 10.613], [-6.623, 5.947, 11.008], [-2.704, -0.585, 11.009], [-1.599, 7.257, 11.098], [-3.244, 4.402, 11.107], [-1.973, 2.039, 12.226], [-8.534, 4.007, 12.222], [-9.455, 6.846, 12.416], [-4.891, 1.421, 12.417], [-7.493, -0.122, 12.488], [-10.128, 1.397, 12.701], [-6.662, 8.277, 12.908], [-5.368, 4.161, 13.242], [-2.447, 9.217, 13.244], [-3.919, 6.698, 13.424], [-7.524, 2.149, 14.337], [-9.471, -1.236, 14.335], [-2.942, 0.166, 14.34], [-7.397, 5.778, 14.342], [-2.708, 3.719, 14.516], [-10.348, 3.808, 14.515], [-6.377, -0.771, 15.391], [-4.855, 1.849, 15.564], [-9.808, 6.597, 15.568], [-5.621, 7.675, 15.854], [-5.427, 4.732, 16.119], [-2.977, 8.987, 16.127], [-2.775, 6.042, 16.31], [-1.601, 1.817, 16.559], [-8.155, 3.792, 16.566], [-9.683, 1.138, 16.657], [-3.78, -0.088, 17.722], [-7.591, 6.618, 17.726], [-10.595, 4.656, 17.788], [-3.549, 3.516, 17.773], [-8.461, -1.753, 17.854], [-6.569, 1.513, 17.841], [-4.471, 7.0, 18.862], [-2.958, 9.654, 19.018], [-5.991, 4.339, 18.993], [-1.727, 5.455, 19.206], [-1.576, 2.503, 19.435], [-8.72, 3.445, 19.45], [-8.564, 0.502, 19.694], [-9.311, 6.309, 20.015], [-4.36, 1.567, 20.003], [-5.868, -1.074, 20.132], [-1.848, 7.743, 21.044], [-3.744, 4.414, 20.994], [-6.78, 2.366, 21.235], [-9.312, -1.986, 21.207], [-6.61, 5.98, 21.201], [-2.821, -0.644, 21.236]]}, "structure_relaxed_in_r2scan": {"lattice_angstrom": [[-1.923, 9.993, 0.0], [-9.616, -3.331, 0.0], [-2.878, 1.937, 37.472]], "species": ["Hf", "Sn", "Sn", "Sn", "Hf", "Sn", "Hf", "Hf", "Sn", "Sn", "Hf", "Hf", "Hf", "Hf", "Si", "Si", "Si", "Hf", "Hf", "Hf", "Si", "Si", "Si", "Si", "Si", "Si", "Si", "Si", "Si", "Si", "Si", "Hf", "Si", "Si", "Si", "Si", "Si", "Si", "Si", "Si", "Si", "Si", "Si", "Si", "Si", "Si", "Si", "Si", "Si", "Si", "Si", "Si", "Si", "Si", "Si", "Si", "Si", "Si", "Si", "Si", "Si", "Si", "Si", "Si", "Si", "Si", "Si", "Si", "Si", "Si", "Si", "Si", "Si", "Si", "Si", "Si", "Si", "Si", "Si", "Si", "Si", "Si", "Si", "Si", "Si", "Si", "Si", "Si", "Si", "Si", "Si", "Si", "Si", "Si", "Si", "Si", "Si", "Si", "Si", "Si", "Si", "Si", "Si", "Si", "Si", "Si", "Si", "Si", "Si", "Si", "Si", "Si", "Si", "Si", "Si", "Si", "Si", "Si", "Si", "Si", "Si", "Si", "Si", "Si", "Si", "Si", "Si", "Si", "Si", "Si", "Hf", "Hf", "Si", "Si", "Si", "Si", "Hf", "Hf", "Hf", "Hf", "Sn", "Sn", "Hf", "Hf", "Sn", "Hf", "Sn", "Sn", "Sn", "Hf", "Hf", "Hf", "Hf", "Hf", "Hf", "Hf", "Hf", "Sn", "Sn", "Sn", "Hf", "Hf", "Sn", "Sn", "Sn", "Hf", "Hf", "Hf", "Hf", "Hf", "Hf", "Hf", "Hf", "Sn", "Sn", "Sn", "Hf", "Hf", "Sn", "Sn", "Sn", "Hf", "Hf", "Hf", "Hf", "Hf", "Hf", "Hf"], "cartesian_positions_angstrom": [[-7.382, -0.453, -15.273], [-10.794, 6.993, -15.177], [-5.91, 2.101, -15.145], [-6.491, 7.914, -14.793], [-1.064, 4.782, -14.504], [-3.782, 6.236, -14.407], [-6.41, 4.822, -14.308], [-3.758, 9.255, -14.262], [-2.667, 2.154, -14.195], [-9.339, 4.143, -14.183], [-8.562, 6.859, -13.01], [-4.656, 0.274, -12.968], [-9.643, -1.09, -13.015], [-7.835, 1.972, -12.864], [-7.129, -0.569, -12.492], [-11.225, 6.324, -12.472], [-5.426, 2.941, -12.446], [-2.062, 7.095, -12.162], [-3.16, 4.189, -12.167], [-5.536, 6.916, -12.026], [-10.244, 1.473, -11.839], [-7.452, 4.664, -11.692], [-4.235, 9.173, -11.626], [-9.302, 3.429, -10.718], [-8.482, 0.225, -10.703], [-7.736, 7.73, -10.665], [-0.762, 0.514, -10.526], [-4.33, -0.512, -10.44], [-1.342, 2.864, -10.498], [-5.389, 4.305, -10.467], [-3.753, 6.037, -10.333], [-9.733, 5.989, -10.267], [-7.736, 0.033, -8.396], [-9.526, 3.323, -8.326], [-7.717, 6.711, -8.348], [-5.725, 3.438, -8.271], [-3.879, -0.017, -8.213], [-0.048, 0.001, -8.236], [-1.849, 3.307, -8.226], [-3.817, 6.638, -8.121], [-5.804, 1.159, -7.54], [-1.86, 7.757, -7.487], [-7.706, -2.171, -7.503], [-7.67, 4.492, -7.467], [-5.79, 7.764, -7.444], [-9.583, 1.123, -7.446], [-1.951, 1.103, -7.437], [-3.787, 4.415, -7.413], [-7.693, -2.221, -5.104], [-9.616, 1.11, -5.104], [-5.77, 7.773, -5.104], [-5.77, 1.11, -5.104], [-7.693, 4.442, -5.104], [-1.923, 7.773, -5.104], [-1.923, 1.11, -5.104], [-3.846, 4.442, -5.104], [-5.77, -1.11, -4.318], [-7.693, 2.221, -4.318], [-3.846, 8.883, -4.318], [-3.846, 2.221, -4.318], [-5.77, 5.552, -4.318], [-9.616, 5.552, -4.318], [-9.616, -1.11, -4.318], [-1.923, 5.552, -4.318], [-5.77, -1.11, -1.963], [-7.693, 2.221, -1.963], [-3.846, 8.883, -1.963], [-3.846, 2.221, -1.963], [-5.77, 5.552, -1.963], [-9.616, 5.552, -1.963], [-9.616, -1.11, -1.963], [-1.923, 5.552, -1.963], [-3.846, 0.0, -1.178], [-5.77, 3.331, -1.178], [-1.923, 9.993, -1.178], [-1.923, 3.331, -1.178], [-3.846, 6.662, -1.178], [-7.693, 6.662, -1.178], [-7.693, 0.0, -1.178], [-9.616, 3.331, -1.178], [-3.846, 0.0, 1.178], [-5.77, 3.331, 1.178], [-1.923, 9.993, 1.178], [-1.923, 3.331, 1.178], [-3.846, 6.662, 1.178], [-7.693, 6.662, 1.178], [-7.693, 0.0, 1.178], [-9.616, 3.331, 1.178], [-1.923, 1.11, 1.963], [-3.846, 4.442, 1.963], [-7.693, -2.221, 1.963], [-9.616, 1.11, 1.963], [-1.923, 7.773, 1.963], [-5.77, 7.773, 1.963], [-5.77, 1.11, 1.963], [-7.693, 4.442, 1.963], [-1.923, 1.11, 4.318], [-3.846, 4.442, 4.318], [-7.693, -2.221, 4.318], [-9.616, 1.11, 4.318], [-1.923, 7.773, 4.318], [-5.77, 7.773, 4.318], [-5.77, 1.11, 4.318], [-7.693, 4.442, 4.318], [-9.616, -1.11, 5.104], [-1.923, 5.552, 5.104], [-5.77, -1.11, 5.104], [-7.693, 2.221, 5.104], [-9.616, 5.552, 5.104], [-3.846, 8.883, 5.104], [-3.846, 2.221, 5.104], [-5.77, 5.552, 5.104], [-5.7, -1.151, 7.406], [-9.61, -1.045, 7.44], [-7.745, 2.183, 7.44], [-3.822, 2.187, 7.483], [-9.576, 5.547, 7.484], [-1.872, 5.521, 7.444], [-3.794, 8.872, 7.487], [-5.735, 5.511, 7.487], [-9.561, -3.286, 8.235], [-7.656, 6.652, 8.298], [-5.779, 3.26, 8.233], [-7.556, -0.079, 8.381], [-3.796, 6.632, 8.287], [-3.819, -0.028, 8.298], [-1.929, 3.368, 8.43], [-9.65, 3.316, 8.427], [-10.384, 1.556, 10.113], [-6.606, -2.012, 10.197], [-9.337, -0.953, 10.199], [-7.688, 1.9, 10.2], [-5.408, 0.064, 10.197], [-11.563, 6.487, 10.589], [-5.627, 3.437, 10.587], [-4.221, 6.879, 10.652], [-6.692, 6.025, 11.081], [-2.797, -0.547, 11.08], [-1.63, 7.294, 11.134], [-3.285, 4.429, 11.133], [-2.002, 2.085, 12.234], [-8.576, 4.02, 12.235], [-9.48, 6.879, 12.445], [-4.931, 1.437, 12.445], [-7.573, -0.07, 12.506], [-10.176, 1.432, 12.73], [-6.705, 8.31, 12.967], [-5.371, 4.177, 13.273], [-2.461, 9.224, 13.274], [-3.912, 6.699, 13.47], [-7.509, 2.22, 14.345], [-9.522, -1.27, 14.345], [-2.952, 0.183, 14.347], [-7.404, 5.793, 14.348], [-2.732, 3.736, 14.542], [-10.37, 3.831, 14.541], [-6.394, -0.753, 15.398], [-4.872, 1.854, 15.595], [-9.812, 6.618, 15.596], [-5.64, 7.696, 15.882], [-5.439, 4.75, 16.133], [-2.99, 8.999, 16.138], [-2.792, 6.06, 16.312], [-1.616, 1.845, 16.584], [-8.178, 3.799, 16.593], [-9.725, 1.169, 16.68], [-3.768, -0.076, 17.73], [-7.585, 6.616, 17.733], [-10.629, 4.61, 17.802], [-3.526, 3.582, 17.79], [-8.489, -1.74, 17.873], [-6.589, 1.54, 17.873], [-4.456, 6.996, 18.915], [-2.954, 9.647, 19.022], [-5.986, 4.353, 19.001], [-1.733, 5.454, 19.278], [-1.571, 2.506, 19.445], [-8.726, 3.436, 19.471], [-8.547, 0.489, 19.707], [-9.306, 6.325, 20.004], [-4.362, 1.571, 20.002], [-5.865, -1.056, 20.141], [-1.816, 7.755, 21.057], [-3.758, 4.384, 21.032], [-6.776, 2.363, 21.252], [-9.293, -1.979, 21.233], [-6.637, 5.967, 21.216], [-2.793, -0.604, 21.246]]}}, {"contact_face": "(11-21)", "contact_strains_percent": [5.7, -6.0], "area_angstrom2": 102.5, "formula": "Hf48Si123Sn24", "electron_barrier_eV": 0.51, "hole_barrier_eV": 0.61, "interface_energy_J_per_m2": 0.36, "rough_electron_barriers_at_the_semiconductors_upper_and_lower_faces_from_the_field_in_its_middle_eV": [0.35, 0.66], "k_mesh": [4, 4, 1], "largest_force_eV_per_angstrom": 0.105, "relaxation_settled": true, "thickest_mixed_layer_angstrom": 2.0, "contact_atoms": 72, "contact_atoms_over_3.6_angstrom_from_the_semiconductors": 44, "structure_from_the_learned_potential": {"lattice_angstrom": [[-1.923, 9.993, 0.0], [-9.616, -3.331, 0.0], [-0.613, -2.177, 39.04]], "species": ["Hf", "Sn", "Sn", "Sn", "Hf", "Hf", "Sn", "Sn", "Sn", "Hf", "Si", "Hf", "Hf", "Hf", "Hf", "Hf", "Hf", "Si", "Si", "Si", "Si", "Si", "Si", "Si", "Hf", "Si", "Si", "Si", "Si", "Si", "Si", "Si", "Si", "Si", "Si", "Si", "Si", "Si", "Si", "Si", "Si", "Si", "Si", "Si", "Si", "Si", "Si", "Si", "Si", "Si", "Si", "Si", "Si", "Si", "Si", "Si", "Si", "Si", "Si", "Si", "Si", "Si", "Si", "Si", "Si", "Si", "Si", "Si", "Si", "Si", "Si", "Si", "Si", "Si", "Si", "Si", "Si", "Si", "Si", "Si", "Si", "Si", "Si", "Si", "Si", "Si", "Si", "Si", "Si", "Si", "Si", "Si", "Si", "Si", "Si", "Si", "Si", "Si", "Si", "Si", "Si", "Si", "Si", "Si", "Si", "Si", "Si", "Si", "Si", "Si", "Si", "Si", "Si", "Si", "Si", "Si", "Si", "Si", "Si", "Si", "Si", "Si", "Si", "Si", "Si", "Si", "Si", "Si", "Si", "Si", "Si", "Si", "Si", "Si", "Si", "Si", "Si", "Si", "Si", "Hf", "Hf", "Hf", "Hf", "Hf", "Si", "Hf", "Hf", "Hf", "Sn", "Sn", "Sn", "Hf", "Hf", "Sn", "Sn", "Sn", "Hf", "Hf", "Hf", "Hf", "Hf", "Hf", "Hf", "Hf", "Sn", "Sn", "Sn", "Hf", "Hf", "Sn", "Sn", "Sn", "Hf", "Hf", "Hf", "Hf", "Hf", "Hf", "Hf", "Hf", "Sn", "Sn", "Sn", "Hf", "Hf", "Sn", "Sn", "Sn", "Hf", "Hf", "Hf", "Hf", "Hf", "Hf", "Hf"], "cartesian_positions_angstrom": [[-5.216, 5.285, -15.267], [-3.698, 8.012, -14.883], [-6.824, 2.644, -14.88], [-7.845, 6.838, -14.591], [-10.564, 5.656, -14.4], [-6.268, -0.179, -14.362], [-8.964, -1.327, -14.021], [-9.947, 2.741, -14.074], [-3.456, 0.668, -14.029], [-2.19, 3.526, -13.737], [-4.498, 5.037, -12.746], [-7.757, 4.519, -12.616], [-5.843, 7.827, -12.606], [-1.053, 0.098, -12.529], [-5.232, 2.499, -12.5], [-2.617, 6.886, -12.406], [-8.275, 1.196, -12.318], [-5.891, -0.289, -11.744], [-10.187, 5.39, -11.723], [-2.804, 1.939, -11.498], [-10.156, -0.675, -11.418], [-9.877, 3.121, -10.789], [-7.046, 6.246, -10.64], [-3.751, -0.042, -10.63], [-2.669, 4.408, -10.687], [-3.796, 8.522, -10.657], [-5.828, 4.098, -10.51], [-4.575, 6.345, -10.463], [-8.979, -2.722, -10.43], [-7.791, -0.677, -10.408], [-9.645, 3.306, -8.385], [-7.651, 6.628, -8.324], [-1.912, 3.319, -8.33], [-3.842, 0.008, -8.26], [-5.81, 3.388, -8.235], [-9.575, -3.279, -8.23], [-3.878, 6.662, -8.192], [-7.71, -0.025, -8.173], [-1.907, 7.783, -7.519], [-5.774, 1.139, -7.505], [-9.648, 1.119, -7.466], [-7.755, 4.437, -7.469], [-1.916, 1.13, -7.476], [-3.839, 4.418, -7.445], [-5.797, 7.779, -7.444], [-7.636, -2.242, -7.416], [-7.693, -2.221, -5.104], [-9.616, 1.11, -5.104], [-5.77, 7.773, -5.104], [-5.77, 1.11, -5.104], [-7.693, 4.442, -5.104], [-1.923, 7.773, -5.104], [-1.923, 1.11, -5.104], [-3.846, 4.442, -5.104], [-5.77, -1.11, -4.318], [-7.693, 2.221, -4.318], [-3.846, 8.883, -4.318], [-3.846, 2.221, -4.318], [-5.77, 5.552, -4.318], [-9.616, 5.552, -4.318], [-9.616, -1.11, -4.318], [-1.923, 5.552, -4.318], [-5.77, -1.11, -1.963], [-7.693, 2.221, -1.963], [-3.846, 8.883, -1.963], [-3.846, 2.221, -1.963], [-5.77, 5.552, -1.963], [-9.616, 5.552, -1.963], [-9.616, -1.11, -1.963], [-1.923, 5.552, -1.963], [-3.846, 0.0, -1.178], [-5.77, 3.331, -1.178], [-1.923, 9.993, -1.178], [-1.923, 3.331, -1.178], [-3.846, 6.662, -1.178], [-7.693, 6.662, -1.178], [-7.693, 0.0, -1.178], [-9.616, 3.331, -1.178], [-3.846, 0.0, 1.178], [-5.77, 3.331, 1.178], [-1.923, 9.993, 1.178], [-1.923, 3.331, 1.178], [-3.846, 6.662, 1.178], [-7.693, 6.662, 1.178], [-7.693, 0.0, 1.178], [-9.616, 3.331, 1.178], [-1.923, 1.11, 1.963], [-3.846, 4.442, 1.963], [-7.693, -2.221, 1.963], [-9.616, 1.11, 1.963], [-1.923, 7.773, 1.963], [-5.77, 7.773, 1.963], [-5.77, 1.11, 1.963], [-7.693, 4.442, 1.963], [-1.923, 1.11, 4.318], [-3.846, 4.442, 4.318], [-7.693, -2.221, 4.318], [-9.616, 1.11, 4.318], [-1.923, 7.773, 4.318], [-5.77, 7.773, 4.318], [-5.77, 1.11, 4.318], [-7.693, 4.442, 4.318], [-9.616, -1.11, 5.104], [-1.923, 5.552, 5.104], [-5.77, -1.11, 5.104], [-7.693, 2.221, 5.104], [-9.616, 5.552, 5.104], [-3.846, 8.883, 5.104], [-3.846, 2.221, 5.104], [-5.77, 5.552, 5.104], [-9.689, 5.571, 7.394], [-9.586, -1.115, 7.435], [-3.848, 8.854, 7.442], [-5.773, 5.527, 7.461], [-3.836, 2.242, 7.458], [-1.94, 5.505, 7.5], [-5.793, -1.1, 7.53], [-7.605, 2.245, 7.535], [-9.609, 3.348, 8.095], [-7.746, 6.61, 8.158], [-3.813, 0.011, 8.2], [-1.88, 3.258, 8.258], [-0.061, 0.021, 8.256], [-3.873, 6.638, 8.28], [-7.725, 0.013, 8.338], [-5.653, 3.384, 8.462], [-9.557, 3.866, 10.325], [-8.294, 6.057, 10.339], [-3.115, 0.289, 10.445], [-1.733, 2.548, 10.529], [-0.673, 0.335, 10.554], [-5.884, 8.073, 10.602], [-4.158, 6.396, 10.63], [-7.942, 0.03, 10.725], [-5.01, 4.074, 10.834], [-6.475, 1.727, 11.382], [-7.393, 3.968, 11.452], [-1.981, 6.748, 11.657], [-7.032, -1.973, 11.71], [-10.314, 5.746, 12.083], [-9.223, 2.134, 12.358], [-2.688, 4.194, 12.376], [-4.996, -0.245, 12.415], [-6.647, 6.384, 12.411], [-3.064, 1.572, 12.586], [-3.83, 8.73, 12.589], [-9.657, -1.309, 12.646], [-5.486, 2.988, 13.495], [-7.444, 0.5, 13.97], [-4.352, 5.917, 14.036], [-8.421, 4.603, 14.094], [-1.525, 6.786, 14.346], [-8.744, 7.582, 14.352], [-11.487, 6.409, 14.681], [-1.044, 3.926, 14.805], [-4.092, -1.438, 14.865], [-2.595, 1.258, 15.204], [-6.606, 5.691, 16.048], [-8.446, 2.491, 16.029], [-3.561, 7.816, 16.138], [-8.747, -1.134, 16.105], [-5.674, 0.899, 16.203], [-3.81, 4.118, 16.202], [-9.711, 5.379, 17.089], [-6.285, -1.996, 17.282], [-1.605, 6.099, 17.279], [-0.899, 0.307, 17.628], [-3.543, -1.04, 17.799], [-1.069, 3.259, 17.775], [-3.698, 1.908, 18.077], [-4.882, 6.103, 18.287], [-7.921, 0.826, 18.285], [-6.404, 3.464, 18.501], [-8.492, -2.01, 19.422], [-2.698, 8.027, 19.412], [-5.504, -0.055, 19.508], [-2.907, 4.452, 19.502], [-9.535, 3.074, 19.585], [-7.63, 6.378, 19.588], [-2.017, 0.941, 20.516], [-10.102, 0.234, 20.714], [-5.442, 8.292, 20.741], [-4.719, 2.49, 20.932], [-7.348, 1.157, 21.211], [-4.873, 5.439, 21.216], [-7.528, 4.119, 21.402], [-6.817, -1.702, 21.737], [-2.139, 6.425, 21.726], [-10.224, 5.68, 21.976], [-2.734, 3.539, 22.773], [-4.628, 0.256, 22.807], [-9.29, 2.237, 22.872], [-6.778, 6.576, 22.883], [-3.724, 8.75, 23.006], [-9.611, -1.468, 22.957]]}, "structure_relaxed_in_r2scan": {"lattice_angstrom": [[-1.923, 9.993, 0.0], [-9.616, -3.331, 0.0], [-0.69, -2.129, 39.013]], "species": ["Hf", "Sn", "Sn", "Sn", "Hf", "Hf", "Sn", "Sn", "Sn", "Hf", "Si", "Hf", "Hf", "Hf", "Hf", "Hf", "Hf", "Si", "Si", "Si", "Si", "Si", "Si", "Si", "Hf", "Si", "Si", "Si", "Si", "Si", "Si", "Si", "Si", "Si", "Si", "Si", "Si", "Si", "Si", "Si", "Si", "Si", "Si", "Si", "Si", "Si", "Si", "Si", "Si", "Si", "Si", "Si", "Si", "Si", "Si", "Si", "Si", "Si", "Si", "Si", "Si", "Si", "Si", "Si", "Si", "Si", "Si", "Si", "Si", "Si", "Si", "Si", "Si", "Si", "Si", "Si", "Si", "Si", "Si", "Si", "Si", "Si", "Si", "Si", "Si", "Si", "Si", "Si", "Si", "Si", "Si", "Si", "Si", "Si", "Si", "Si", "Si", "Si", "Si", "Si", "Si", "Si", "Si", "Si", "Si", "Si", "Si", "Si", "Si", "Si", "Si", "Si", "Si", "Si", "Si", "Si", "Si", "Si", "Si", "Si", "Si", "Si", "Si", "Si", "Si", "Si", "Si", "Si", "Si", "Si", "Si", "Si", "Si", "Si", "Si", "Si", "Si", "Si", "Si", "Hf", "Hf", "Hf", "Hf", "Hf", "Si", "Hf", "Hf", "Hf", "Sn", "Sn", "Sn", "Hf", "Hf", "Sn", "Sn", "Sn", "Hf", "Hf", "Hf", "Hf", "Hf", "Hf", "Hf", "Hf", "Sn", "Sn", "Sn", "Hf", "Hf", "Sn", "Sn", "Sn", "Hf", "Hf", "Hf", "Hf", "Hf", "Hf", "Hf", "Hf", "Sn", "Sn", "Sn", "Hf", "Hf", "Sn", "Sn", "Sn", "Hf", "Hf", "Hf", "Hf", "Hf", "Hf", "Hf"], "cartesian_positions_angstrom": [[-5.201, 5.21, -15.292], [-3.676, 7.963, -14.911], [-6.779, 2.602, -14.876], [-7.808, 6.792, -14.56], [-10.527, 5.635, -14.422], [-6.239, -0.22, -14.377], [-8.929, -1.349, -14.025], [-9.929, 2.706, -14.071], [-3.432, 0.64, -14.065], [-2.256, 3.563, -13.815], [-4.493, 5.012, -12.725], [-7.709, 4.486, -12.632], [-5.829, 7.788, -12.608], [-1.032, 0.087, -12.592], [-5.209, 2.414, -12.467], [-2.617, 6.888, -12.44], [-8.253, 1.193, -12.268], [-5.893, -0.332, -11.746], [-10.162, 5.386, -11.762], [-2.73, 1.96, -11.574], [-10.049, -0.724, -11.487], [-9.851, 3.141, -10.816], [-6.997, 6.215, -10.623], [-3.78, 0.016, -10.656], [-2.443, 4.413, -10.726], [-3.834, 8.552, -10.7], [-5.795, 4.086, -10.516], [-4.462, 6.314, -10.454], [-8.992, -2.776, -10.419], [-7.756, -0.735, -10.375], [-9.652, 3.316, -8.397], [-7.651, 6.622, -8.322], [-1.941, 3.325, -8.311], [-3.85, 0.013, -8.28], [-5.795, 3.387, -8.224], [-9.588, -3.288, -8.215], [-3.894, 6.647, -8.164], [-7.726, -0.02, -8.162], [-1.914, 7.772, -7.513], [-5.781, 1.128, -7.504], [-9.671, 1.128, -7.471], [-7.753, 4.43, -7.471], [-1.927, 1.135, -7.475], [-3.841, 4.417, -7.417], [-5.804, 7.785, -7.445], [-7.643, -2.244, -7.422], [-7.693, -2.221, -5.104], [-9.616, 1.11, -5.104], [-5.77, 7.773, -5.104], [-5.77, 1.11, -5.104], [-7.693, 4.442, -5.104], [-1.923, 7.773, -5.104], [-1.923, 1.11, -5.104], [-3.846, 4.442, -5.104], [-5.77, -1.11, -4.318], [-7.693, 2.221, -4.318], [-3.846, 8.883, -4.318], [-3.846, 2.221, -4.318], [-5.77, 5.552, -4.318], [-9.616, 5.552, -4.318], [-9.616, -1.11, -4.318], [-1.923, 5.552, -4.318], [-5.77, -1.11, -1.963], [-7.693, 2.221, -1.963], [-3.846, 8.883, -1.963], [-3.846, 2.221, -1.963], [-5.77, 5.552, -1.963], [-9.616, 5.552, -1.963], [-9.616, -1.11, -1.963], [-1.923, 5.552, -1.963], [-3.846, 0.0, -1.178], [-5.77, 3.331, -1.178], [-1.923, 9.993, -1.178], [-1.923, 3.331, -1.178], [-3.846, 6.662, -1.178], [-7.693, 6.662, -1.178], [-7.693, 0.0, -1.178], [-9.616, 3.331, -1.178], [-3.846, 0.0, 1.178], [-5.77, 3.331, 1.178], [-1.923, 9.993, 1.178], [-1.923, 3.331, 1.178], [-3.846, 6.662, 1.178], [-7.693, 6.662, 1.178], [-7.693, 0.0, 1.178], [-9.616, 3.331, 1.178], [-1.923, 1.11, 1.963], [-3.846, 4.442, 1.963], [-7.693, -2.221, 1.963], [-9.616, 1.11, 1.963], [-1.923, 7.773, 1.963], [-5.77, 7.773, 1.963], [-5.77, 1.11, 1.963], [-7.693, 4.442, 1.963], [-1.923, 1.11, 4.318], [-3.846, 4.442, 4.318], [-7.693, -2.221, 4.318], [-9.616, 1.11, 4.318], [-1.923, 7.773, 4.318], [-5.77, 7.773, 4.318], [-5.77, 1.11, 4.318], [-7.693, 4.442, 4.318], [-9.616, -1.11, 5.104], [-1.923, 5.552, 5.104], [-5.77, -1.11, 5.104], [-7.693, 2.221, 5.104], [-9.616, 5.552, 5.104], [-3.846, 8.883, 5.104], [-3.846, 2.221, 5.104], [-5.77, 5.552, 5.104], [-9.661, 5.588, 7.404], [-9.565, -1.118, 7.446], [-3.835, 8.852, 7.445], [-5.745, 5.537, 7.449], [-3.815, 2.26, 7.463], [-1.938, 5.518, 7.505], [-5.762, -1.077, 7.512], [-7.592, 2.235, 7.528], [-9.59, 3.346, 8.055], [-7.7, 6.642, 8.148], [-3.784, 0.04, 8.192], [-1.858, 3.268, 8.278], [-0.048, 0.014, 8.285], [-3.867, 6.644, 8.319], [-7.691, 0.004, 8.34], [-5.655, 3.401, 8.436], [-9.575, 3.845, 10.281], [-8.211, 6.057, 10.324], [-3.181, 0.124, 10.45], [-1.572, 2.654, 10.588], [-0.758, 0.328, 10.579], [-6.062, 7.954, 10.524], [-4.165, 6.388, 10.67], [-7.852, -0.004, 10.719], [-5.122, 3.971, 10.816], [-6.489, 1.751, 11.437], [-7.494, 3.987, 11.477], [-1.953, 6.722, 11.632], [-6.967, -2.011, 11.69], [-10.285, 5.739, 12.022], [-9.265, 2.064, 12.326], [-2.781, 4.262, 12.324], [-5.016, -0.265, 12.409], [-6.633, 6.32, 12.468], [-3.076, 1.599, 12.456], [-3.894, 8.572, 12.565], [-9.566, -1.317, 12.652], [-5.488, 2.962, 13.553], [-7.463, 0.486, 13.966], [-4.365, 5.89, 14.077], [-8.443, 4.566, 14.109], [-1.547, 6.766, 14.31], [-8.765, 7.555, 14.327], [-11.518, 6.38, 14.624], [-1.106, 3.884, 14.76], [-4.126, -1.459, 14.851], [-2.635, 1.223, 15.137], [-6.652, 5.719, 16.048], [-8.535, 2.435, 15.999], [-3.576, 7.816, 16.108], [-8.794, -1.168, 16.067], [-5.707, 0.886, 16.181], [-3.848, 4.086, 16.21], [-9.772, 5.377, 17.05], [-6.336, -2.01, 17.272], [-1.637, 6.092, 17.264], [-0.937, 0.3, 17.583], [-3.577, -1.063, 17.765], [-1.104, 3.25, 17.736], [-3.724, 1.878, 18.034], [-4.92, 6.086, 18.282], [-7.95, 0.818, 18.269], [-6.419, 3.433, 18.462], [-8.556, -2.023, 19.392], [-2.728, 8.041, 19.366], [-5.515, -0.032, 19.486], [-2.962, 4.399, 19.468], [-9.535, 3.08, 19.552], [-7.65, 6.37, 19.572], [-2.09, 0.959, 20.484], [-10.137, 0.231, 20.667], [-5.456, 8.289, 20.698], [-4.761, 2.494, 20.892], [-7.382, 1.154, 21.19], [-4.9, 5.429, 21.198], [-7.566, 4.121, 21.378], [-6.861, -1.709, 21.694], [-2.16, 6.436, 21.674], [-10.216, 5.662, 22.053], [-2.778, 3.532, 22.725], [-4.652, 0.272, 22.74], [-9.312, 2.254, 22.851], [-6.836, 6.555, 22.854], [-3.741, 8.746, 22.974], [-9.619, -1.433, 22.937]]}}], "notes_on_the_results": {"notes": ["in all of its cells the two crystals have mixed, so the interface isn't abrupt: the barrier there is that of the mixed layer found, and not of the contact's own crystal and face, and the interface energy includes the heat of that reaction, as far as this thin cell and short search let it go", "the search could add or remove atoms at the chemical potentials given, as if from a reservoir, and the interface energy includes what that gained; had the two crystals been their only source, with pure elements left over, the same cells would give 0.57 J/m², or less if those elements reacted in turn"]}, "run_times": ["structure search with the learned potential PET-MAD, 2 runs (188 to 195 atoms): 1,071 to 1,184 s each on 16 vCPUs (AMD EPYC).", "r²SCAN relaxation in our DFT code, 2 runs (188 to 195 atoms): 484 to 692 s each on 16 vCPUs (AMD EPYC, Intel Xeon).", "r²SCAN single point in our DFT code (188 atoms): 966 s on 60 vCPUs (AMD EPYC).", "r²SCAN single point in our DFT code (195 atoms): 416 s on 60 vCPUs (Intel Xeon)."]}